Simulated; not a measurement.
{"material": "amorphous P₀.₈Mg₀.₂O₂.₂ on monolayer MoS₂", "family": "amorphous insulators on monolayer channels", "design": {"channel": "MoS2", "host": "P", "guest": "Mg", "share": 0.2, "nitrogen": 0}, "what": "one periodic stack of amorphous P₀.₈Mg₀.₂O₂.₂ and monolayer MoS₂, with two interfaces", "formula": "Mg8Mo12H8O92P32S24", "method": "A stack is periodic, with one perfect trigonal prismatic sheet of 12 formula units between the two faces of a film of the insulator. The film was melted and quenched alone by the learned potential PET-MAD, with every mass set to 25 u, and four hydrogens on each face, which extra anions balance (two H₂O in an oxide). Restraints kept it within 21 Å, the anions apart, and each hydrogen on an anion near its face. That potential, with D3's dispersion, laid the sheet on the film and set the stack's height. Then r²SCAN+rVV10 relaxed its atoms for up to about eight steps at Γ, and r²SCAN at one other k-point lined up the sheet and the film's middle by the potentials at their atoms. The insulator's edges are medians over 5 cells of the glass alone, which PET-MAD quenched and r²SCAN relaxed. They are from PBE0 with 1/ε∞ of exact exchange, in one snapshot of PET-MAD's zero-point and 300 K vibrations. The sheet is cut from the 2H crystal, as r²SCAN+rVV10 relaxes that. Its edges are the free sheet's in HSE06, each moved as spin–orbit coupling moves r²SCAN's. The code is our DFT code, but for the crystal, the spin–orbit shifts and the glass's ε∞, which are VASP's.", "check_against_measurements": {"summary": "This method failed its check, against 20 barriers for holes by photoemission on MoS₂ and WS₂ of one or more layers. A change of insulator was 1.31 eV off (root mean square), where 0.5 was allowed and predicting no change gives 1.28. The values were 1.0 eV off, and the worst, one each of TiO₂ and ZnO, 2.5 eV. Three changes of channel on silica were 0.95 eV off, against 0.57. Six conduction edges by internal photoemission were from 0.4 eV too low to 1.4 eV too high. These figures are from before hydrogen was tethered to the anions in the melt. The channel's gap, which the barrier for electrons subtracts, is unchecked, as are the density, the permittivity and the bonds.", "properties": {}}, "caveats": ["The barriers rest on the dipoles of the film's faces, which the potential and the assumed amount of hydrogen set, and the standard errors leave that out. The potential feels no long-range field, and nothing keeps a film unpolarised. So a stack's barriers are for the film's middle, between faces whose own can differ by 2 eV. An insulator that is grown on a sheet may meet it quite differently, and its screening of the sheet's gap isn't included.", "A stack has a gap if r²SCAN gives it over 0.3 eV at its one k-point. The others are averaged in, and the mean is unsound if they are the majority.", "By our own rule, a cell is partly crystallised if its cations' strongest Bragg peak is over half a perfect crystal's. Glassy ones have 0.15 to 0.4 of it, and some lie between.", "The hybrid's gaps of these glasses can miss those of real films by about 2 eV either way. Silica's is 9.9 eV against a measured 8.9 (Afanas'ev and Stesmans, 2000).", "The quick quench leaves defects in some films, such as molecules of water, or silicon with under four anions."], "this_stack": {"electron_barrier_ev": 4.596, "hole_barrier_ev": 2.487, "r2scan_gap_at_one_k_point_ev": 0.007}, "mean_of_all_stacks": {"electron_barrier_ev": 2.869, "hole_barrier_ev": 4.214, "percent_with_a_gap": 75.0}, "partly_crystallised": false, "strongest_bragg_peak_of_the_cations": 0.241, "closest_pair_across_without_hydrogen": {"atoms": "S–O", "angstrom": 2.91}, "hydrogens_on_no_anion": 0, "oxygens_with_two_or_more_hydrogens": 0, "quench_ps": 15.6, "structure_from_learned_potential": {"lattice_angstrom": [[11.0, 0.0, 0.0], [-5.5, 9.526, 0.0], [0.0, 0.0, 27.768]], "sites_fractional": [["Mo", 0.1755, 0.6717, 0.0503], ["S", 0.8422, 0.338, 0.9941], ["S", 0.8435, 0.3415, 0.1061], ["Mo", 0.3431, 0.006, 0.0513], ["S", 0.0099, 0.6727, 0.9938], ["S", 0.0076, 0.6706, 0.1054], ["Mo", 0.1764, 0.1722, 0.0504], ["S", 0.843, 0.8396, 0.9944], ["S", 0.8436, 0.8396, 0.1064], ["Mo", 0.3426, 0.5051, 0.0505], ["S", 0.0098, 0.172, 0.9943], ["S", 0.0102, 0.1723, 0.1061], ["Mo", 0.5096, 0.8391, 0.0507], ["S", 0.1762, 0.5054, 0.9942], ["S", 0.1756, 0.5055, 0.1063], ["Mo", 0.5096, 0.3403, 0.0515], ["S", 0.1779, 0.0064, 0.9946], ["S", 0.1754, 0.0058, 0.1067], ["Mo", 0.6765, 0.6724, 0.0504], ["S", 0.3432, 0.339, 0.9948], ["S", 0.3413, 0.339, 0.107], ["Mo", 0.8431, 0.0061, 0.0505], ["S", 0.5095, 0.6727, 0.9945], ["S", 0.5101, 0.6724, 0.1061], ["Mo", 0.6768, 0.1735, 0.0511], ["S", 0.3429, 0.839, 0.9953], ["S", 0.3423, 0.8377, 0.1067], ["Mo", 0.8424, 0.5055, 0.0495], ["S", 0.5106, 0.1756, 0.9965], ["S", 0.5103, 0.1734, 0.1075], ["Mo", 0.01, 0.839, 0.0502], ["S", 0.6747, 0.5053, 0.9943], ["S", 0.6786, 0.5073, 0.1065], ["Mo", 0.0091, 0.3386, 0.0502], ["S", 0.6756, 0.0064, 0.9948], ["S", 0.6767, 0.0062, 0.1068], ["O", 0.8271, 0.2696, 0.6386], ["P", 0.845, 0.8439, 0.6347], ["O", 0.9202, 0.106, 0.831], ["O", 0.1589, 0.22, 0.8635], ["O", 0.0618, 0.6371, 0.8133], ["O", 0.9789, 0.3675, 0.283], ["P", 0.3918, 0.1037, 0.2432], ["O", 0.7077, 0.3864, 0.7312], ["P", 0.9468, 0.347, 0.6773], ["O", 0.3918, 0.4375, 0.5725], ["Mg", 0.4036, 0.1832, 0.4505], ["P", 0.587, 0.7639, 0.6898], ["O", 0.2418, 0.8127, 0.8698], ["O", 0.9295, 0.9889, 0.6528], ["P", 0.4497, 0.5044, 0.4018], ["O", 0.0563, 0.827, 0.2785], ["O", 0.1375, 0.7905, 0.1983], ["O", 0.0159, 0.8437, 0.8249], ["O", 0.5389, 0.501, 0.6497], ["O", 0.8619, 0.275, 0.7272], ["P", 0.5774, 0.9674, 0.7524], ["O", 0.6866, 0.7783, 0.221], ["O", 0.7733, 0.7831, 0.3188], ["O", 0.7779, 0.0422, 0.3641], ["Mg", 0.2101, 0.4496, 0.5583], ["P", 0.1175, 0.9867, 0.2882], ["P", 0.6004, 0.2621, 0.5553], ["O", 0.6912, 0.5244, 0.3024], ["O", 0.1339, 0.264, 0.5239], ["O", 0.6374, 0.9216, 0.7078], ["O", 0.2866, 0.6322, 0.6014], ["O", 0.5871, 0.3737, 0.5888], ["O", 0.068, 0.3679, 0.8376], ["P", 0.1051, 0.134, 0.4996], ["O", 0.7685, 0.2906, 0.8058], ["P", 0.0794, 0.2383, 0.8217], ["O", 0.8587, 0.823, 0.4905], ["O", 0.7932, 0.1145, 0.2651], ["O", 0.4305, 0.6614, 0.2148], ["O", 0.0148, 0.0342, 0.2874], ["O", 0.4204, 0.0271, 0.9111], ["O", 0.536, 0.2589, 0.5089], ["O", 0.4666, 0.6076, 0.4454], ["O", 0.614, 0.0523, 0.5136], ["Mg", 0.8213, 0.9801, 0.3049], ["O", 0.6271, 0.2546, 0.8783], ["Mg", 0.5964, 0.4782, 0.7129], ["O", 0.5315, 0.6229, 0.2894], ["P", 0.3434, 0.1779, 0.6815], ["P", 0.4695, 0.1542, 0.8727], ["O", 0.2021, 0.0166, 0.3353], ["O", 0.2251, 0.7513, 0.67], ["Mg", 0.3397, 0.6921, 0.3573], ["P", 0.984, 0.7033, 0.793], ["O", 0.5938, 0.0097, 0.4243], ["P", 0.9447, 0.8491, 0.5391], ["O", 0.2631, 0.9661, 0.5905], ["P", 0.0153, 0.7235, 0.2319], ["O", 0.5481, 0.8136, 0.3679], ["O", 0.954, 0.9001, 0.4045], ["O", 0.0114, 0.3975, 0.5754], ["O", 0.3873, 0.9908, 0.4681], ["O", 0.2791, 0.6736, 0.4227], ["P", 0.4659, 0.4018, 0.609], ["O", 0.4822, 0.2446, 0.2232], ["O", 0.4328, 0.7073, 0.6747], ["O", 0.7592, 0.3143, 0.5573], ["P", 0.827, 0.9806, 0.7967], ["O", 0.4419, 0.375, 0.4211], ["P", 0.5101, 0.9712, 0.4764], ["O", 0.9932, 0.751, 0.5485], ["O", 0.5332, 0.1294, 0.5898], ["O", 0.8321, 0.8394, 0.5779], ["O", 0.8913, 0.9835, 0.7503], ["O", 0.383, 0.2212, 0.8719], ["O", 0.7805, 0.8443, 0.8269], ["P", 0.3288, 0.7366, 0.6399], ["O", 0.1699, 0.5115, 0.2237], ["O", 0.4408, 0.8968, 0.623], ["P", 0.5478, 0.6361, 0.2325], ["O", 0.6885, 0.9885, 0.7935], ["O", 0.6103, 0.1207, 0.7408], ["O", 0.7279, 0.8866, 0.4361], ["O", 0.4098, 0.0801, 0.667], ["O", 0.0548, 0.0101, 0.5394], ["O", 0.876, 0.7333, 0.6521], ["O", 0.3513, 0.2513, 0.6309], ["O", 0.6049, 0.5944, 0.3751], ["O", 0.0028, 0.5886, 0.2565], ["P", 0.8707, 0.2694, 0.5812], ["O", 0.121, 0.2348, 0.7715], ["P", 0.4005, 0.9114, 0.8696], ["O", 0.8718, 0.6836, 0.2146], ["O", 0.8401, 0.1286, 0.5688], ["Mg", 0.0407, 0.1251, 0.705], ["P", 0.396, 0.0121, 0.6145], ["O", 0.0517, 0.2986, 0.6763], ["P", 0.8563, 0.26, 0.2461], ["O", 0.4669, 0.8093, 0.4841], ["P", 0.6609, 0.6329, 0.3227], ["O", 0.1941, 0.0863, 0.6947], ["O", 0.2741, 0.5659, 0.5032], ["O", 0.6787, 0.7935, 0.6444], ["Mg", 0.66, 0.4245, 0.241], ["O", 0.1901, 0.5956, 0.3104], ["O", 0.9612, 0.0741, 0.4682], ["O", 0.4364, 0.0975, 0.296], ["O", 0.4196, 0.1228, 0.3837], ["O", 0.7604, 0.3179, 0.237], ["Mg", 0.0236, 0.689, 0.6747], ["O", 0.3269, 0.8746, 0.3441], ["O", 0.3813, 0.9829, 0.2127], ["P", 0.8834, 0.9222, 0.4449], ["O", 0.6037, 0.6743, 0.7263], ["P", 0.3515, 0.0189, 0.3455], ["O", 0.4352, 0.285, 0.7175], ["O", 0.9853, 0.7278, 0.7407], ["O", 0.9896, 0.4979, 0.6794], ["O", 0.5565, 0.5158, 0.2116], ["O", 0.9437, 0.2719, 0.1992], ["O", 0.3475, 0.5048, 0.3667], ["P", 0.1001, 0.5212, 0.2692], ["O", 0.4331, 0.8658, 0.7638], ["P", 0.3578, 0.6583, 0.4635], ["O", 0.2318, 0.0714, 0.2477], ["P", 0.6594, 0.9377, 0.3943], ["O", 0.8215, 0.6314, 0.8143], ["O", 0.2127, 0.1284, 0.4692], ["O", 0.4419, 0.0415, 0.8308], ["P", 0.8599, 0.7641, 0.8513], ["P", 0.7375, 0.281, 0.7534], ["O", 0.4966, 0.8574, 0.8733], ["H", 0.7653, 0.759, 0.2174], ["H", 0.3242, 0.5931, 0.2202], ["H", 0.2805, 0.8969, 0.2079], ["H", 0.0369, 0.3581, 0.1997], ["H", 0.0172, 0.3993, 0.8172], ["H", 0.6889, 0.2717, 0.8472], ["H", 0.2499, 0.2168, 0.8619], ["H", 0.183, 0.7368, 0.8449]]}, "structure_after_r2scan": {"lattice_angstrom": [[11.0, 0.0, 0.0], [-5.5, 9.526, 0.0], [0.0, 0.0, 27.768]], "sites_fractional": [["Mo", 0.2185, 0.6684, 0.0525], ["S", 0.8849, 0.3339, 0.9962], ["S", 0.8857, 0.3366, 0.1082], ["Mo", 0.3852, 0.0019, 0.0533], ["S", 0.0522, 0.6693, 0.9961], ["S", 0.0497, 0.6656, 0.1077], ["Mo", 0.2187, 0.1683, 0.0529], ["S", 0.8856, 0.8357, 0.9967], ["S", 0.8847, 0.8351, 0.1088], ["Mo", 0.3854, 0.5018, 0.0524], ["S", 0.0518, 0.1681, 0.9967], ["S", 0.0521, 0.1689, 0.1088], ["Mo", 0.5512, 0.8349, 0.0526], ["S", 0.2186, 0.5018, 0.9963], ["S", 0.2191, 0.5022, 0.1085], ["Mo", 0.5516, 0.3346, 0.0529], ["S", 0.218, 0.0009, 0.9974], ["S", 0.2181, 0.0018, 0.1092], ["Mo", 0.7188, 0.6685, 0.0525], ["S", 0.3851, 0.3342, 0.9966], ["S", 0.3853, 0.3355, 0.1089], ["Mo", 0.8849, 0.002, 0.0529], ["S", 0.552, 0.6688, 0.9963], ["S", 0.5522, 0.6684, 0.1081], ["Mo", 0.7193, 0.1683, 0.0531], ["S", 0.3849, 0.8358, 0.9967], ["S", 0.3845, 0.8341, 0.109], ["Mo", 0.8846, 0.5015, 0.0517], ["S", 0.5529, 0.1682, 0.9977], ["S", 0.5526, 0.1687, 0.1093], ["Mo", 0.0512, 0.8345, 0.053], ["S", 0.7171, 0.5012, 0.9962], ["S", 0.7193, 0.5018, 0.1084], ["Mo", 0.0519, 0.3352, 0.0525], ["S", 0.7184, 0.0017, 0.9968], ["S", 0.718, 0.0011, 0.1091], ["O", 0.8051, 0.2504, 0.626], ["P", 0.7963, 0.8583, 0.6365], ["O", 0.8988, 0.0906, 0.8271], ["O", 0.1393, 0.2503, 0.8562], ["O", 0.0868, 0.693, 0.808], ["O", 0.9956, 0.3736, 0.2875], ["P", 0.4054, 0.0991, 0.2465], ["O", 0.6616, 0.381, 0.7289], ["P", 0.9113, 0.3531, 0.6662], ["O", 0.3844, 0.4736, 0.5724], ["Mg", 0.3849, 0.1614, 0.4499], ["P", 0.5357, 0.7598, 0.6877], ["O", 0.2257, 0.8629, 0.8681], ["O", 0.8724, 0.0106, 0.6467], ["P", 0.435, 0.482, 0.3982], ["O", 0.0785, 0.8194, 0.2817], ["O", 0.1659, 0.7972, 0.2003], ["O", 0.004, 0.8733, 0.8082], ["O", 0.5445, 0.5066, 0.6439], ["O", 0.8212, 0.2787, 0.7146], ["P", 0.5416, 0.968, 0.7551], ["O", 0.6979, 0.7758, 0.2222], ["O", 0.7763, 0.7755, 0.3275], ["O", 0.7977, 0.0262, 0.3828], ["Mg", 0.1951, 0.454, 0.5567], ["P", 0.1365, 0.9782, 0.2944], ["P", 0.5829, 0.2702, 0.5516], ["O", 0.7052, 0.5224, 0.305], ["O", 0.1239, 0.2483, 0.5349], ["O", 0.5854, 0.9121, 0.709], ["O", 0.2726, 0.6559, 0.5902], ["O", 0.566, 0.3946, 0.5715], ["O", 0.9996, 0.3507, 0.8288], ["P", 0.1016, 0.1175, 0.5129], ["O", 0.7533, 0.2966, 0.7983], ["P", 0.0426, 0.2417, 0.8152], ["O", 0.8872, 0.7981, 0.5019], ["O", 0.8139, 0.1156, 0.2827], ["O", 0.4421, 0.6455, 0.2139], ["O", 0.0303, 0.0205, 0.2986], ["O", 0.3947, 0.0952, 0.9069], ["O", 0.5191, 0.2292, 0.5039], ["O", 0.4448, 0.5752, 0.4442], ["O", 0.556, 0.9973, 0.533], ["Mg", 0.8439, 0.9801, 0.32], ["O", 0.6148, 0.3046, 0.8715], ["Mg", 0.5576, 0.4799, 0.7116], ["O", 0.5434, 0.6189, 0.2905], ["P", 0.3083, 0.1885, 0.672], ["P", 0.4554, 0.2085, 0.8639], ["O", 0.2245, 0.0012, 0.3406], ["O", 0.1833, 0.7538, 0.6578], ["Mg", 0.3568, 0.6935, 0.3541], ["P", 0.9868, 0.7291, 0.7834], ["O", 0.6184, 0.9894, 0.4458], ["P", 0.9332, 0.8399, 0.556], ["O", 0.2702, 0.9866, 0.5772], ["P", 0.0373, 0.7292, 0.2322], ["O", 0.559, 0.8043, 0.3819], ["O", 0.9694, 0.8793, 0.4152], ["O", 0.994, 0.3997, 0.567], ["O", 0.3807, 0.9566, 0.4691], ["O", 0.2824, 0.6722, 0.4183], ["P", 0.4577, 0.4208, 0.6027], ["O", 0.487, 0.237, 0.2229], ["O", 0.382, 0.7026, 0.6717], ["O", 0.7442, 0.331, 0.5512], ["P", 0.7977, 0.9771, 0.7905], ["O", 0.4117, 0.3442, 0.4155], ["P", 0.4949, 0.9303, 0.4855], ["O", 0.9743, 0.7495, 0.582], ["O", 0.5304, 0.1602, 0.5945], ["O", 0.7982, 0.8336, 0.5792], ["O", 0.854, 0.9922, 0.7417], ["O", 0.3806, 0.285, 0.8541], ["O", 0.7537, 0.8342, 0.8155], ["P", 0.2975, 0.7463, 0.6324], ["O", 0.1778, 0.4991, 0.2234], ["O", 0.4217, 0.9108, 0.6244], ["P", 0.5641, 0.6303, 0.2333], ["O", 0.6609, 0.9901, 0.7929], ["O", 0.5791, 0.1202, 0.7393], ["O", 0.7369, 0.8485, 0.449], ["O", 0.3684, 0.0827, 0.6627], ["O", 0.0448, 0.9988, 0.5554], ["O", 0.8319, 0.7612, 0.6621], ["O", 0.3432, 0.2661, 0.6204], ["O", 0.595, 0.5696, 0.3763], ["O", 0.0117, 0.5829, 0.2505], ["P", 0.8501, 0.2759, 0.5696], ["O", 0.0852, 0.2388, 0.7649], ["P", 0.3797, 0.9649, 0.8711], ["O", 0.9042, 0.7097, 0.2122], ["O", 0.8159, 0.1429, 0.5451], ["Mg", 0.005, 0.1419, 0.6983], ["P", 0.3843, 0.0281, 0.6109], ["O", 0.0313, 0.3263, 0.6705], ["P", 0.8661, 0.2506, 0.2564], ["O", 0.4484, 0.7685, 0.489], ["P", 0.6664, 0.6242, 0.3257], ["O", 0.1541, 0.1038, 0.6779], ["O", 0.2339, 0.528, 0.4934], ["O", 0.6278, 0.7985, 0.6414], ["Mg", 0.6606, 0.4038, 0.2475], ["O", 0.2072, 0.6126, 0.3057], ["O", 0.9612, 0.0465, 0.4795], ["O", 0.4594, 0.1179, 0.3004], ["O", 0.4419, 0.1088, 0.3893], ["O", 0.7647, 0.301, 0.2466], ["Mg", 0.9794, 0.6965, 0.6565], ["O", 0.3737, 0.8831, 0.3394], ["O", 0.3963, 0.9722, 0.2227], ["P", 0.8971, 0.8953, 0.4561], ["O", 0.5506, 0.6645, 0.7219], ["P", 0.3822, 0.0195, 0.3466], ["O", 0.3898, 0.2906, 0.7106], ["O", 0.9741, 0.7182, 0.7309], ["O", 0.9274, 0.4943, 0.6612], ["O", 0.5807, 0.5125, 0.2146], ["O", 0.9415, 0.2461, 0.2085], ["O", 0.3433, 0.4963, 0.3618], ["P", 0.1125, 0.5218, 0.2677], ["O", 0.3997, 0.875, 0.7714], ["P", 0.3384, 0.6302, 0.4598], ["O", 0.2448, 0.0675, 0.2536], ["P", 0.6756, 0.9164, 0.4102], ["O", 0.8314, 0.6464, 0.8105], ["O", 0.2131, 0.1109, 0.4853], ["O", 0.4298, 0.0854, 0.8272], ["P", 0.8613, 0.7857, 0.842], ["P", 0.7053, 0.2819, 0.7471], ["O", 0.4829, 0.9221, 0.8821], ["H", 0.7808, 0.7641, 0.2179], ["H", 0.3365, 0.5794, 0.2204], ["H", 0.2816, 0.88, 0.2126], ["H", 0.0342, 0.3311, 0.2049], ["H", 0.9102, 0.3375, 0.8145], ["H", 0.6745, 0.3058, 0.8433], ["H", 0.2342, 0.2569, 0.8513], ["H", 0.1599, 0.7714, 0.8355]]}, "definitions": "The barrier for holes is the channel's valence edge less the insulator's, and that for electrons is the insulator's conduction edge less the channel's. By our own rule, the glass's valence edge passes over one filled level for every 20 anions, which in oxides usually puts it 0.2 to 0.7 eV under the highest, and with nitrogen can put it further. Its conduction edge passes over up to as many empty levels that are spread over fewer than ten atoms.", "run_times": ["r²SCAN and HSE06 on the channel in our DFT code, 2 runs (3 to 12 atoms): 8 to 30 s each on 16 vCPUs (AMD EPYC, Intel Xeon).", "melt, quench and vibrations of the glass with PET-MAD, 6 runs (112 atoms): 2,535 to 2,893 s each on 4 vCPUs (AMD EPYC).", "r²SCAN relaxation of the glass in our DFT code, with no result: 626 s on 16 vCPUs (AMD EPYC).", "r²SCAN relaxation of the glass in our DFT code, 5 runs (112 atoms): 201 to 725 s each on 16 vCPUs (AMD EPYC).", "levels of the glass in our DFT code, once with HSE06 and twice with dielectric-dependent PBE0, 5 runs (112 atoms): 288 to 422 s each on 16 vCPUs (AMD EPYC).", "melt and quench of the film with PET-MAD, 16 runs (140 atoms): 1,125 to 2,765 s each on 4 vCPUs (AMD EPYC, Intel Xeon).", "relaxation of the sheet on the film with PET-MAD and D3, 16 runs (176 atoms): 482 to 892 s each on 4 vCPUs (AMD EPYC).", "r²SCAN+rVV10 relaxation of the stack in our DFT code, 16 runs (176 atoms): 70 to 193 s each on 16 vCPUs (AMD EPYC, Intel Xeon)."]}